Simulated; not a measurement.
{"formula": "K3Co2Cl2F5", "space_group": "Imm2", "property": "Bader charges", "method": {"name": "r²SCAN+U (U = 2.3 eV on Co), with Bader's analysis of the density", "program": "our DFT code", "known_error": "In our tests on over 100 crystals, our DFT code's and VASP's mean charges of an element differed by 0.01 e in the median, and by about 0.3 e at most, in perchlorates, where our DFT code's match a calculation with all the electrons."}, "notes": ["A Bader charge is not an oxidation state: in a salt it's usually smaller, and in an alloy it also counts how the atoms share the space.", "Our own script averages the atoms' charges, and gives any maximum of the density on a bond between two like atoms of a non-metal or metalloid to those atoms.", "The remaining notes are on the crystal's structure and ground state.", "In our tests on five chlorides and bromides, the gap in r²SCAN with a U was up to 1.5 eV too narrow. We have tested no fluoride, whose gap may be several eV too narrow.", "r²SCAN+U can choose the wrong magnetic order, or give one to a crystal that really has none.", "With a U, an order of the d orbitals can distort a crystal far more than it really does."], "values": {"mean_charges_e": {"K": 0.87, "Co": 1.49, "Cl": -0.76, "F": -0.82}, "mean_basin_volumes_Å3": {"K": 18.0, "Co": 9.4, "Cl": 30.5, "F": 13.7}}, "structure": {"cell": {"a": 4.181, "b": 23.121, "c": 4.182}, "sites": [["K", "2a", 0, 0, 0], ["K", "4d", 0, 0.1672, 0.0059], ["Co", "4d", 0, 0.4131, 0.0049], ["Cl", "4d", 0, 0.3087, 0.0042], ["F", "2b", 0, 0.5, 0.0097], ["F", "4d", 0, 0.0841, 0.5042], ["F", "4d", 0, 0.4159, 0.505]], "relaxed_in": "r²SCAN+U (U = 2.3 eV on Co)", "starting_structure": "a calculated one from the Alexandria database"}, "ground_state": {"method": "r²SCAN+U", "program": "our DFT code", "energy_above_hull_meV_per_atom": 8, "magnetic_order": "antiferromagnetic"}, "notes_on_the_results": {"notes": ["The remaining notes are on the crystal's structure and ground state.", "The crystal's structure is within 0.1 Å of space group I4/mmm.", "The crystal's relaxation began in space group I4/mmm with 12 atoms in the primitive cell, and didn't keep that symmetry."]}, "run_times": {"this_property": ["Our DFT code, r²SCAN+U single point with Bader charges (24 atoms, 112 k-points, spin-polarised): 5.2 min on 16 vCPUs (Intel Xeon)."]}}